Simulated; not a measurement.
{"formula": "Ba2InBi4", "space_group": "I4/mmm", "property": "relaxed structure and formation energy", "method": {"name": "r²SCAN+rVV10", "program": "our DFT code"}, "notes": ["A learned potential took the relaxation's first steps, and DFT finished it. No distortion of lower symmetry was looked for, except any that an order of spins or orbitals brings, so the crystal may be unstable against one.", "The values with spin–orbit coupling rest on a further run, with no atom moved. All the others leave it out. In our tests on six compounds, our DFT code and VASP differed by 0.01 eV per atom on average in the coupling's effect on the formation energy.", "The hull is built from a list of measured and predicted phases of these elements, in the same method. Most of those were relaxed by a learned potential and then loosely by DFT, which in a few left the potential's cell as it was.", "Without spin–orbit coupling, which lowers free atoms of Tl, Pb, Bi and Po, the cohesive energy is too high.", "The formation energy is relative to bcc Ba, fcc In and rhombohedral Bi.", "Our list of phases has no other structure of this formula, so none was compared."], "values": {"formation_energy_eV_per_atom": -0.612, "energy_above_hull_meV_per_atom": 105, "cohesive_energy_eV_per_atom": 3.08, "band_gap_eV": 0.0, "states_at_fermi_level_per_eV_per_atom": null, "unenhanced_sommerfeld_coefficient_mJ_per_K2_per_mol_of_atoms": null, "density_g_per_cm3": 7.99, "volume_Å3_per_atom": 36.39, "magnetic_order": "none", "formation_energy_with_spin_orbit_eV_per_atom": -0.641, "band_gap_with_spin_orbit_eV": 0.0, "states_at_fermi_level_with_spin_orbit_per_eV_per_atom": null, "dimensions_of_bonding": 3, "is_polar": false, "nearest_neighbours_Å": {"Ba–In": 3.44, "Bi–Bi": 3.44}, "neighbours": {"Ba": "2 In at 3.44 Å and 8 Bi at 3.63 Å", "In": "4 Ba at 3.44 Å and 8 Bi at 3.63 Å [cuboctahedron]", "Bi": "4 Bi at 3.44 Å, 4 Ba at 3.63 Å and 2 In at 3.63 Å"}, "lowest_mixture_of_other_formulas": [{"formula": "BaBi2", "space_group": "P2_1/m", "share_of_atoms": 0.643, "formation_energy_eV_per_atom": -0.817, "structure_is_by_analogy": true}, {"formula": "BaIn2Bi2", "space_group": "P2_1/m", "share_of_atoms": 0.357, "formation_energy_eV_per_atom": -0.538, "structure_is_by_analogy": true}], "energy_above_that_mixture_meV_per_atom": 105}, "structure": {"cell": {"a": 6.886, "c": 10.743}, "sites": [["Ba", "4c", 0, 0.5, 0], ["In", "2a", 0, 0, 0], ["Bi", "8f", 0.25, 0.25, 0.25]], "relaxed_in": "r²SCAN+rVV10", "before_relaxation": {"source": "a calculated one from the Alexandria database", "space_group": "I4/mmm", "cell": {"a": 6.979, "c": 10.88}, "sites": [["Ba", "4c", 0, 0.5, 0], ["In", "2a", 0, 0, 0], ["Bi", "8f", 0.25, 0.25, 0.25]]}}, "notes_on_the_results": {"notes": ["No moments survive from a start with parallel spins.", "No value is given for the states at the Fermi level or the Sommerfeld coefficient, since the k-mesh may be too coarse for them."], "on_the_method": {"known_error": "On compounds with a large volume per atom in our tests, it missed measured formation enthalpies by 0.06 eV per atom and volumes by 1.7% on average. Its competing phases and elements may have used any of our builds. Put on one zero, their energies agreed within 0.13 meV per atom in nine of ten, but about one magnetic run in fifty ended in another state."}}, "run_times": {"relaxation_and_ground_state": ["The learned potential PET-MAD, first guess at the structure, which DFT may not use (7 atoms): 13 s on 4 vCPUs (AMD EPYC).", "Our DFT code, r²SCAN+rVV10 single point, 3 runs (7 atoms): from 8 s (5×5×5 k-mesh, light settings) to 12 s (5×5×5 k-mesh, spin-polarised, light settings) on 4 vCPUs, summing to 29 s.", "Our DFT code, r²SCAN+rVV10 relaxation, 2 runs (7 atoms): 8 s (144 k-points, 6 steps) and 11 s (7×7×7 k-mesh, 5 steps) on 16 vCPUs (AMD EPYC).", "Our DFT code, r²SCAN+rVV10 single point with band energies (7 atoms, 200 k-points, bands at 90 k-points): 11 s on 16 vCPUs (AMD EPYC).", "Our DFT code, r²SCAN+rVV10 single point with density of states (7 atoms, 75 k-points, 600-point k-mesh for the density of states): 17 s on 4 vCPUs (AMD EPYC).", "Our DFT code, r²SCAN+rVV10+SOC single point with density of states (7 atoms, 75 k-points, 600-point k-mesh for the density of states): 15 s on 16 vCPUs (AMD EPYC).", "Together these used 16 vCPU-minutes."]}}